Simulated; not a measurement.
{"formula": "Y2C", "space_group": "Fd-3m", "property": "magnetic moments under pressure", "method": {"name": "r²SCAN, from cells of slightly less and more volume with the shape and atoms relaxed, at 0 K", "program": "dft", "known_error": "In our tests of r²SCAN on three strongly magnetic metals, the net moment's fall with pressure was within 12% of the measured one in two of them, but three times too small in YFe₂, and in 29 crystals whose d ln m/d ln V was 1 or more, another meta-GGA found no magnetic order in half, and typically differed by a factor of two in the rest."}, "caution": "The crystal's structure or ground state is in some doubt; see the notes after the results.", "values": {"log_moment_slope_with_log_volume": -0.97, "hydrostatic_bulk_modulus_GPa": 65.6}, "structure": {"origin_choice": 2, "cell": {"a": 10.341}, "sites": [["Y", "32e", 0.2402, 0.2402, 0.2402], ["C", "16c", 0, 0, 0]], "relaxed_in": "r²SCAN", "starting_structure": "a calculated one from the Alexandria database"}, "ground_state": {"method": "r²SCAN", "program": "dft", "energy_above_hull_meV_per_atom": 17, "magnetic_order": "ferromagnetic"}, "notes_on_the_results": {"notes": ["With 2% less and more volume (steps of 0.02 in ln V), and the shape and atoms relaxed, in the same magnetic order, the pressure changes by +1.36 and −1.27 GPa, which is a bulk modulus of 65.6 GPa.", "The integral of the spin density's size, which is 0.22 μB per atom, changes by +2.24% when squeezed and by −1.64% when stretched, so d ln m/d ln V is −0.97. The net moment changes by +0.021 and −0.014 μB per formula unit.", "The remaining notes are on the crystal's structure and ground state.", "The crystal lies 17 meV per atom above another structure of this formula, a measured one (COD 1531888) in space group R-3m.", "DFT often gives a metal weak moments that the real one lacks, so this one's may not be real."]}, "run_times": {"this_property": ["r²SCAN relaxation in a fixed cell, 3 runs (12 atoms, 7×7×7 k-mesh, spin-polarised): from 14 s (1 step) to 25 s (3 steps) on 16 vCPUs (AMD EPYC), summing to 58 s."]}}